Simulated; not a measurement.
{"formula": "Zr3PdPtAuZn3", "space_group": "P-6", "property": "plasma frequency and Fermi velocity", "method": {"name": "r²SCAN", "program": "The DFT code and BoltzTraP2 26.3.1", "known_error": "In our tests on 28 metals, its plasma frequencies missed the measured ones by 13% in the median and were mostly too high, most of all in the magnets Fe and FeSn, at 1.7 and 2.6 times the measured."}, "notes": ["BoltzTraP2 interpolated the bands from 150 irreducible k-points. The sums over the Fermi surface are at 300 K, without spin–orbit coupling. The plasma frequency is Drude's, unscreened. All electrons are taken to have one mean free path λ, which isn't calculated. Correlations that make electrons heavier are left out."], "values": {"plasma_frequency_eV": 3.25, "rms_fermi_velocity_1e5_m_per_s": 3.18, "resistivity_times_mean_free_path_1e-16_ohm_m2": 17.2, "lowest_plasma_frequency_eV": 2.14, "highest_plasma_frequency_eV": 4.76, "resistivity_times_mean_free_path_along_best_axis_1e-16_ohm_m2": 9.05, "resistivity_times_mean_free_path_along_worst_axis_1e-16_ohm_m2": 31.2}, "structure": {"cell": {"a": 7.266, "c": 3.457}, "sites": [["Zr", "3j", 0.068, 0.3362, 0], ["Pd", "1b", 0, 0, 0.5], ["Pt", "1d", "1/3", "2/3", 0.5], ["Au", "1e", "2/3", "1/3", 0], ["Zn", "3k", 0.3914, 0.3299, 0.5]], "relaxed_in": "r²SCAN", "starting_structure": "a calculated one from the Open Quantum Materials Database"}, "ground_state": {"method": "r²SCAN", "program": "dft", "energy_above_hull_meV_per_atom": 7, "magnetic_order": "none"}, "notes_on_the_results": {"notes": ["The plasma frequency is 2.14 eV in the ab plane and 4.76 along c, with a root mean square of 3.25. On their own k-mesh, these sums have 0.70 states per eV and atom at the Fermi level.", "The resistivity times λ is 31.2 × 10⁻¹⁶ Ω m² in the ab plane and 9.05 along c, with a harmonic mean of 17.2."]}, "run_times": {"this_property": ["r²SCAN single point with band energies (9 atoms, 396 k-points, bands at 72 k-points): 22 s on 4 vCPUs (AMD EPYC).", "r²SCAN single point with band energies, 2 runs (9 atoms, 396 k-points): 14 s (bands at 150 k-points) and 23 s (bands at 320 k-points) on 16 vCPUs (AMD EPYC).", "BoltzTraP2, band interpolation and Boltzmann transport, 2 runs (9 atoms, 6 bands): 3 s (72 irreducible k-points) and 3 s (150 irreducible k-points) on 4 vCPUs (AMD EPYC).", "Together these used 12 vCPU-minutes."]}}